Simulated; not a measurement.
{"formula": "Ca2MgMoN4", "space_group": "Pmn2_1", "property": "refractive index and optical absorption", "method": {"name": "r²SCAN by independent particles, moved to HSE06's gap, without excitons, local fields, phonons or spin–orbit coupling", "program": "dft", "known_error": "In our tests on 54 crystals with direct gaps over 1.2 eV, it missed the refractive index measured below the gap by 3% on average, while Abbe numbers were about a quarter too high, and absorption near the edge was often only half the measured."}, "notes": ["The onsets share the error of HSE06's gap. In our tests on 150 semiconductors to which it gave 1 to 4 eV, HSE06 missed the measured gap by 0.3 eV on average, and was up to about 1 eV too narrow in ionic ones.", "Coordinates of k are in the reciprocal axes of the conventional cell.", "The remaining notes are on the crystal's structure and ground state.", "The gap in r²SCAN is typically 20 to 30% too narrow, by our tests."], "structure": {"cell": {"a": 7.074, "b": 6.424, "c": 5.386}, "sites": [["Ca", "4b", 0.2469, 0.1761, 0], ["Mg", "2a", 0, 0.3477, 0.4823], ["Mo", "2a", 0, 0.6615, 0.973], ["N", "2a", 0, 0.3949, 0.1008], ["N", "2a", 0, 0.6385, 0.635], ["N", "4b", 0.2274, 0.8066, 0.0479]], "relaxed_in": "r²SCAN", "starting_structure": "a calculated one from the Alexandria database"}, "values": {"refractive_index_at_long_wavelengths": 2.29, "electronic_permittivity": 5.26, "refractive_index_at_589_nm": 2.4, "refractive_index_at_589_nm_by_polarisation": {"along a": 2.43, "along b": 2.4, "along c": 2.38}, "birefringence_at_long_wavelengths": 0.034, "birefringence_at_589_nm": 0.048, "abbe_number": 16, "onset_of_direct_absorption_at_1_per_μm_eV": 3.76, "onset_above_band_gap_eV": 0.17, "onset_of_direct_absorption_at_10_per_μm_eV": 4.18, "direct_absorption_at_589_nm_per_μm": 0, "efficiency_of_an_ideal_solar_cell_0.5_μm_thick_by_direct_absorption_percent": 0.4}, "ground_state": {"method": "r²SCAN", "program": "dft", "energy_above_hull_meV_per_atom": 35, "magnetic_order": "none"}, "notes_on_the_results": {"notes": ["Every transition is moved up by 0.74 eV, which makes the least direct gap 3.61 eV, as in HSE06. That is also its band gap, to within 0.02 eV.", "The transition across r²SCAN's least direct gap, at the zone-boundary point k = (0, 0.5, 0), is forbidden or nearly so: its Kane energy 2|p|²/m is under 0.01 eV. The first transition at that point whose mean Kane energy is 1 eV or more lies 0.96 eV higher.", "Some polarisation reaches 1 per μm at 3.73 eV, and at 4.01 eV all of them do, a spread of 0.28 eV. By axis, it is first reached at 3.73 eV along a, 4.01 eV along b and 3.96 eV along c.", "Up to 11 eV, the mean ε₂, smoothed, has peaks of 7.6 at 4.8 eV and 7.1 at 7.2 eV."]}, "run_times": {"this_property": ["HSE06 single point with band energies (16 atoms, 54 k-points, bands at 7 k-points): 37 s on 16 vCPUs (AMD EPYC).", "r²SCAN single point with independent-particle optics, 2 runs (16 atoms, 72 k-points): 31 s (1 k-point for the optics, 57 empty bands) and 4.7 min (82 empty bands) on 4 vCPUs (AMD EPYC).", "Together these used 31 vCPU-minutes."]}}